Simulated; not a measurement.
{"material": "amorphous Sr₀.₈Al₀.₂O₁.₁ on GaN", "family": "amorphous insulators on GaN and silicon carbide", "design": {"channel": "GaN", "host": "Sr", "guest": "Al", "share": 0.2, "nitrogen": 0}, "what": "one periodic stack of amorphous Sr₀.₈Al₀.₂O₁.₁ and GaN(0001), with two interfaces", "formula": "Al10Ga120Sr40H18N120O64", "method": "Quenched from the melt with the learned potential PET-MAD, and partly relaxed in r²SCAN with the channel's inner planes held. The barriers use this stack's line-up, HSE06 edges for the channel, and dielectric-dependent PBE0 edges for the vibrating glass. The channel is two mirrored halves, whose backs are capped with hydrogen and face each other across a gap.", "check_against_measurements": {"summary": "Barriers for holes were compared with 18 photoemission values from three groups, mostly of simple oxides on GaN. A change of insulator within one group's values was 0.63 eV off, against 1.03 eV for predicting no change, but among the metal oxides alone it was hardly better than predicting no change. Barriers for electrons failed the same check (1.6 eV off, no better than no change), and oxynitrides, the interface's own dipole and the other properties are unchecked.", "properties": {"barrier for holes": {"bar": "missed, with an error in a change of 0.63 eV, where 0.5 was allowed and predicting no change gives 1.03", "least_change_taken_as_resolved": "0.65 eV"}}, "failed": {"barrier for electrons": "an error in a change of 1.63 eV, against a bar of 0.50 and 1.60 for predicting no change"}}, "known_limit": "Against 12 measured cases on GaN and SiC, ten of this method's conduction edges were within about 0.8 eV, as often high as low. MgO's was about 3 eV too low, and that of an oxide of Al and Ti 1.5 eV too high. So a change in the barrier for electrons between insulators was no better than predicting none.", "caveats": ["By our own rule, a cell is partly crystallised if its cations' strongest Bragg peak is over half a perfect crystal's. Glassy ones have 0.15 to 0.4 of it, and some lie between.", "The hybrid's gaps of these glasses can miss those of real films by about 2 eV either way. Silica's is 9.9 eV against a measured 8.9 (Afanas'ev and Stesmans, 2000), and MgO's barriers on GaN are 2.3 eV for holes and 0.1 for electrons, against a measured 1.2 and 2.8 (Supardan and colleagues, 2019)."], "quench_ps": 13.8, "partly_crystallised": false, "strongest_bragg_peak_of_the_cations": 0.271, "barriers_ev": {"electrons": 2.385, "holes": -0.568}, "r2scan_gap_at_one_k_point_ev": 0.433, "largest_force_left_ev_angstrom": 0.233, "structure_from_learned_potential": {"lattice_angstrom": [[9.567, 5.524, 0.0], [-9.567, 5.524, 0.0], [0.0, 0.0, 50.242]], "sites_fractional": [["Ga", 0.0056, 0.5068, 0.5618], ["Ga", 0.1779, 0.8361, 0.5594], ["Ga", 0.9953, 0.0093, 0.559], ["Ga", 0.1715, 0.3334, 0.5513], ["Ga", 0.3371, 0.6653, 0.5594], ["Ga", 0.3376, 0.1651, 0.5611], ["Ga", 0.507, 0.4958, 0.5599], ["Ga", 0.6659, 0.8315, 0.5467], ["Ga", 0.5166, 0.9982, 0.5619], ["Ga", 0.6722, 0.3329, 0.5617], ["Ga", 0.8449, 0.6777, 0.5615], ["Ga", 0.8337, 0.1646, 0.5481], ["N", 0.1702, 0.6654, 0.5457], ["N", 0.3475, 0.0021, 0.5475], ["N", 0.1697, 0.1661, 0.5453], ["N", 0.3398, 0.5, 0.5459], ["N", 0.4981, 0.8301, 0.5443], ["N", 0.5047, 0.3298, 0.5466], ["N", 0.6726, 0.6665, 0.5452], ["N", 0.8326, 0.9984, 0.5417], ["N", 0.6691, 0.1683, 0.5446], ["N", 0.8387, 0.5051, 0.548], ["N", 0.0104, 0.8453, 0.5471], ["N", 0.003, 0.3357, 0.5464], ["Ga", 0.1666, 0.6669, 0.5073], ["Ga", 0.335, 0.0003, 0.5082], ["Ga", 0.1679, 0.1643, 0.5062], ["Ga", 0.337, 0.5029, 0.5064], ["Ga", 0.4958, 0.8337, 0.5055], ["Ga", 0.5003, 0.3318, 0.5078], ["Ga", 0.6677, 0.6622, 0.5059], ["Ga", 0.8357, 0.9999, 0.5032], ["Ga", 0.6623, 0.1669, 0.506], ["Ga", 0.8337, 0.5004, 0.5084], ["Ga", 0.0016, 0.8341, 0.5079], ["Ga", 0.0019, 0.3374, 0.5053], ["N", 0.0, 0.5, 0.494], ["N", 0.1667, 0.8333, 0.494], ["N", 0.0, 0.0, 0.494], ["N", 0.1667, 0.3333, 0.494], ["N", 0.3333, 0.6667, 0.494], ["N", 0.3333, 0.1667, 0.494], ["N", 0.5, 0.5, 0.494], ["N", 0.6667, 0.8333, 0.494], ["N", 0.5, 0.0, 0.494], ["N", 0.6667, 0.3333, 0.494], ["N", 0.8333, 0.6667, 0.494], ["N", 0.8333, 0.1667, 0.494], ["Ga", 0.0, 0.5, 0.4551], ["Ga", 0.1667, 0.8333, 0.4551], ["Ga", 0.0, 0.0, 0.4551], ["Ga", 0.1667, 0.3333, 0.4551], ["Ga", 0.3333, 0.6667, 0.4551], ["Ga", 0.3333, 0.1667, 0.4551], ["Ga", 0.5, 0.5, 0.4551], ["Ga", 0.6667, 0.8333, 0.4551], ["Ga", 0.5, 0.0, 0.4551], ["Ga", 0.6667, 0.3333, 0.4551], ["Ga", 0.8333, 0.6667, 0.4551], ["Ga", 0.8333, 0.1667, 0.4551], ["N", 0.1667, 0.6667, 0.4423], ["N", 0.3333, 1.0, 0.4423], ["N", 0.1667, 0.1667, 0.4423], ["N", 0.3333, 0.5, 0.4423], ["N", 0.5, 0.8333, 0.4423], ["N", 0.5, 0.3333, 0.4423], ["N", 0.6667, 0.6667, 0.4423], ["N", 0.8333, 1.0, 0.4423], ["N", 0.6667, 0.1667, 0.4423], ["N", 0.8333, 0.5, 0.4423], ["N", 0.0, 0.8333, 0.4423], ["N", 1.0, 0.3333, 0.4423], ["Ga", 0.1667, 0.6667, 0.4034], ["Ga", 0.3333, 1.0, 0.4034], ["Ga", 0.1667, 0.1667, 0.4034], ["Ga", 0.3333, 0.5, 0.4034], ["Ga", 0.5, 0.8333, 0.4034], ["Ga", 0.5, 0.3333, 0.4034], ["Ga", 0.6667, 0.6667, 0.4034], ["Ga", 0.8333, 1.0, 0.4034], ["Ga", 0.6667, 0.1667, 0.4034], ["Ga", 0.8333, 0.5, 0.4034], ["Ga", 0.0, 0.8333, 0.4034], ["Ga", 1.0, 0.3333, 0.4034], ["N", 0.0, 0.5, 0.3906], ["N", 0.1667, 0.8333, 0.3906], ["N", 0.0, 0.0, 0.3906], ["N", 0.1667, 0.3333, 0.3906], ["N", 0.3333, 0.6667, 0.3906], ["N", 0.3333, 0.1667, 0.3906], ["N", 0.5, 0.5, 0.3906], ["N", 0.6667, 0.8333, 0.3906], ["N", 0.5, 0.0, 0.3906], ["N", 0.6667, 0.3333, 0.3906], ["N", 0.8333, 0.6667, 0.3906], ["N", 0.8333, 0.1667, 0.3906], ["Ga", 0.0, 0.5, 0.3517], ["Ga", 0.1667, 0.8333, 0.3517], ["Ga", 0.0, 0.0, 0.3517], ["Ga", 0.1667, 0.3333, 0.3517], ["Ga", 0.3333, 0.6667, 0.3517], ["Ga", 0.3333, 0.1667, 0.3517], ["Ga", 0.5, 0.5, 0.3517], ["Ga", 0.6667, 0.8333, 0.3517], ["Ga", 0.5, 0.0, 0.3517], ["Ga", 0.6667, 0.3333, 0.3517], ["Ga", 0.8333, 0.6667, 0.3517], ["Ga", 0.8333, 0.1667, 0.3517], ["N", 0.1667, 0.6667, 0.3389], ["N", 0.3333, 1.0, 0.3389], ["N", 0.1667, 0.1667, 0.3389], ["N", 0.3333, 0.5, 0.3389], ["N", 0.5, 0.8333, 0.3389], ["N", 0.5, 0.3333, 0.3389], ["N", 0.6667, 0.6667, 0.3389], ["N", 0.8333, 1.0, 0.3389], ["N", 0.6667, 0.1667, 0.3389], ["N", 0.8333, 0.5, 0.3389], ["N", 0.0, 0.8333, 0.3389], ["N", 1.0, 0.3333, 0.3389], ["H", 0.3333, 1.0, 0.3186], ["H", 0.1667, 0.1667, 0.3186], ["H", 0.3333, 0.5, 0.3186], ["H", 0.5, 0.8333, 0.3186], ["H", 0.6667, 0.6667, 0.3186], ["H", 0.6667, 0.1667, 0.3186], ["H", 0.8333, 0.5, 0.3186], ["H", 0.0, 0.8333, 0.3186], ["H", 1.0, 0.3333, 0.3186], ["Ga", 0.9997, 0.5005, 0.0028], ["Ga", 0.1669, 0.8344, 0.0073], ["Ga", 0.9922, 0.9966, 0.9965], ["Ga", 0.1693, 0.3355, 0.999], ["Ga", 0.3323, 0.6698, 0.9959], ["Ga", 0.3353, 0.1668, 0.999], ["Ga", 0.4983, 0.4971, 0.9981], ["Ga", 0.6638, 0.8333, 0.0073], ["Ga", 0.5092, 0.002, 0.9968], ["Ga", 0.6674, 0.3335, 0.0009], ["Ga", 0.8356, 0.6683, 0.0013], ["Ga", 0.8338, 0.172, 0.0006], ["N", 0.1678, 0.6674, 0.0131], ["N", 0.3382, 0.0002, 0.0116], ["N", 0.1637, 0.163, 0.0106], ["N", 0.3353, 0.5042, 0.0113], ["N", 0.4962, 0.8319, 0.0128], ["N", 0.5, 0.3334, 0.0129], ["N", 0.6657, 0.6655, 0.0123], ["N", 0.8319, 0.0017, 0.0128], ["N", 0.6667, 0.1684, 0.0131], ["N", 0.8324, 0.5003, 0.0141], ["N", 0.0004, 0.8375, 0.0132], ["N", 0.0038, 0.3352, 0.0138], ["Ga", 0.1676, 0.6651, 0.0525], ["Ga", 0.3368, 0.0027, 0.0517], ["Ga", 0.1663, 0.1664, 0.0504], ["Ga", 0.3337, 0.5008, 0.0505], ["Ga", 0.4969, 0.833, 0.0519], ["Ga", 0.5001, 0.3336, 0.0515], ["Ga", 0.6656, 0.6642, 0.0523], ["Ga", 0.8353, 0.0022, 0.0522], ["Ga", 0.6666, 0.1668, 0.0516], ["Ga", 0.8328, 0.4991, 0.0524], ["Ga", 0.9987, 0.8346, 0.0524], ["Ga", 0.0011, 0.3331, 0.0521], ["N", 0.0, 0.5, 0.0644], ["N", 0.1667, 0.8333, 0.0644], ["N", 0.0, 0.0, 0.0644], ["N", 0.1667, 0.3333, 0.0644], ["N", 0.3333, 0.6667, 0.0644], ["N", 0.3333, 0.1667, 0.0644], ["N", 0.5, 0.5, 0.0644], ["N", 0.6667, 0.8333, 0.0644], ["N", 0.5, 0.0, 0.0644], ["N", 0.6667, 0.3333, 0.0644], ["N", 0.8333, 0.6667, 0.0644], ["N", 0.8333, 0.1667, 0.0644], ["Ga", 0.0, 0.5, 0.1034], ["Ga", 0.1667, 0.8333, 0.1034], ["Ga", 0.0, 0.0, 0.1034], ["Ga", 0.1667, 0.3333, 0.1034], ["Ga", 0.3333, 0.6667, 0.1034], ["Ga", 0.3333, 0.1667, 0.1034], ["Ga", 0.5, 0.5, 0.1034], ["Ga", 0.6667, 0.8333, 0.1034], ["Ga", 0.5, 0.0, 0.1034], ["Ga", 0.6667, 0.3333, 0.1034], ["Ga", 0.8333, 0.6667, 0.1034], ["Ga", 0.8333, 0.1667, 0.1034], ["N", 0.1667, 0.6667, 0.1161], ["N", 0.3333, 1.0, 0.1161], ["N", 0.1667, 0.1667, 0.1161], ["N", 0.3333, 0.5, 0.1161], ["N", 0.5, 0.8333, 0.1161], ["N", 0.5, 0.3333, 0.1161], ["N", 0.6667, 0.6667, 0.1161], ["N", 0.8333, 1.0, 0.1161], ["N", 0.6667, 0.1667, 0.1161], ["N", 0.8333, 0.5, 0.1161], ["N", 0.0, 0.8333, 0.1161], ["N", 1.0, 0.3333, 0.1161], ["Ga", 0.1667, 0.6667, 0.1551], ["Ga", 0.3333, 1.0, 0.1551], ["Ga", 0.1667, 0.1667, 0.1551], ["Ga", 0.3333, 0.5, 0.1551], ["Ga", 0.5, 0.8333, 0.1551], ["Ga", 0.5, 0.3333, 0.1551], ["Ga", 0.6667, 0.6667, 0.1551], ["Ga", 0.8333, 1.0, 0.1551], ["Ga", 0.6667, 0.1667, 0.1551], ["Ga", 0.8333, 0.5, 0.1551], ["Ga", 0.0, 0.8333, 0.1551], ["Ga", 1.0, 0.3333, 0.1551], ["N", 0.0, 0.5, 0.1678], ["N", 0.1667, 0.8333, 0.1678], ["N", 0.0, 0.0, 0.1678], ["N", 0.1667, 0.3333, 0.1678], ["N", 0.3333, 0.6667, 0.1678], ["N", 0.3333, 0.1667, 0.1678], ["N", 0.5, 0.5, 0.1678], ["N", 0.6667, 0.8333, 0.1678], ["N", 0.5, 0.0, 0.1678], ["N", 0.6667, 0.3333, 0.1678], ["N", 0.8333, 0.6667, 0.1678], ["N", 0.8333, 0.1667, 0.1678], ["Ga", 0.0, 0.5, 0.2068], ["Ga", 0.1667, 0.8333, 0.2068], ["Ga", 0.0, 0.0, 0.2068], ["Ga", 0.1667, 0.3333, 0.2068], ["Ga", 0.3333, 0.6667, 0.2068], ["Ga", 0.3333, 0.1667, 0.2068], ["Ga", 0.5, 0.5, 0.2068], ["Ga", 0.6667, 0.8333, 0.2068], ["Ga", 0.5, 0.0, 0.2068], ["Ga", 0.6667, 0.3333, 0.2068], ["Ga", 0.8333, 0.6667, 0.2068], ["Ga", 0.8333, 0.1667, 0.2068], ["N", 0.1667, 0.6667, 0.2195], ["N", 0.3333, 1.0, 0.2195], ["N", 0.1667, 0.1667, 0.2195], ["N", 0.3333, 0.5, 0.2195], ["N", 0.5, 0.8333, 0.2195], ["N", 0.5, 0.3333, 0.2195], ["N", 0.6667, 0.6667, 0.2195], ["N", 0.8333, 1.0, 0.2195], ["N", 0.6667, 0.1667, 0.2195], ["N", 0.8333, 0.5, 0.2195], ["N", 0.0, 0.8333, 0.2195], ["N", 1.0, 0.3333, 0.2195], ["H", 0.3333, 1.0, 0.2398], ["H", 0.1667, 0.1667, 0.2398], ["H", 0.3333, 0.5, 0.2398], ["H", 0.5, 0.8333, 0.2398], ["H", 0.6667, 0.6667, 0.2398], ["H", 0.6667, 0.1667, 0.2398], ["H", 0.8333, 0.5, 0.2398], ["H", 0.0, 0.8333, 0.2398], ["H", 1.0, 0.3333, 0.2398], ["O", 0.0402, 0.5121, 0.5977], ["O", 0.0746, 0.4499, 0.7062], ["O", 0.6898, 0.3053, 0.5967], ["O", 0.1927, 0.8593, 0.72], ["O", 0.9481, 0.0916, 0.9027], ["Sr", 0.6514, 0.7545, 0.6054], ["O", 0.4776, 0.7258, 0.7006], ["Sr", 0.558, 0.0838, 0.7721], ["O", 0.3606, 0.1743, 0.9628], ["O", 0.3118, 0.6147, 0.8125], ["O", 0.2201, 0.3736, 0.6596], ["O", 0.1651, 0.0383, 0.6554], ["O", 0.3458, 0.6711, 0.5954], ["Sr", 0.6214, 0.737, 0.7411], ["O", 0.6357, 0.6854, 0.6469], ["O", 0.4396, 0.9575, 0.8145], ["Sr", 0.8936, 0.1, 0.7965], ["Sr", 0.0425, 0.4538, 0.6594], ["Sr", 0.6292, 0.3928, 0.7457], ["O", 0.3722, 0.1494, 0.7714], ["O", 0.7506, 0.4344, 0.7904], ["O", 0.5716, 0.1745, 0.7208], ["O", 0.0896, 0.826, 0.8039], ["Sr", 0.8419, 0.6967, 0.7799], ["O", 0.4006, 0.3254, 0.8314], ["Sr", 0.1903, 0.8529, 0.6712], ["O", 0.0181, 0.5213, 0.7643], ["Sr", 0.318, 0.7608, 0.8467], ["Al", 0.047, 0.2718, 0.8959], ["Sr", 0.7413, 0.504, 0.6256], ["Al", 0.0066, 0.7974, 0.8351], ["O", 0.3397, 0.0245, 0.8686], ["O", 0.5358, 0.3124, 0.6527], ["O", 0.7972, 0.6369, 0.7308], ["O", 0.5497, 0.0038, 0.9624], ["O", 0.3252, 0.6912, 0.9607], ["Sr", 0.0258, 0.3017, 0.7433], ["Al", 0.1629, 0.9173, 0.8764], ["Sr", 0.8292, 0.1854, 0.6093], ["O", 0.4462, 0.9858, 0.667], ["O", 0.4771, 0.8381, 0.7607], ["Sr", 0.0759, 0.9477, 0.6132], ["O", 0.5319, 0.5107, 0.5951], ["Al", 0.8869, 0.3982, 0.7858], ["Sr", 0.7469, 0.9972, 0.9377], ["O", 0.9891, 0.3554, 0.9191], ["O", 0.8577, 0.1989, 0.965], ["O", 0.5118, 0.3033, 0.916], ["Sr", 0.1846, 0.3873, 0.8261], ["Sr", 0.376, 0.3617, 0.7816], ["O", 0.091, 0.7455, 0.8606], ["O", 0.8578, 0.2016, 0.6537], ["Sr", 0.3688, 0.3575, 0.6287], ["Sr", 0.3054, 0.4755, 0.7023], ["Sr", 0.7122, 0.2768, 0.9082], ["Sr", 0.8307, 0.9315, 0.8644], ["O", 0.0331, 0.3609, 0.8673], ["Sr", 0.5784, 0.0611, 0.8535], ["Sr", 0.291, 0.0622, 0.8169], ["O", 0.9812, 0.4868, 0.9657], ["O", 0.1897, 0.8199, 0.5957], ["Al", 0.8422, 0.5092, 0.9529], ["O", 0.2238, 0.3244, 0.9015], ["O", 0.1571, 0.346, 0.9623], ["O", 0.5804, 0.5814, 0.7799], ["O", 0.129, 0.2487, 0.7844], ["O", 0.8158, 0.2304, 0.7705], ["O", 0.3067, 0.1518, 0.5966], ["O", 0.8256, 0.7166, 0.8337], ["O", 0.8539, 0.5134, 0.6708], ["Sr", 0.0668, 0.5797, 0.8959], ["O", 0.9519, 0.9665, 0.9612], ["Sr", 0.2385, 0.7265, 0.7804], ["Sr", 0.0411, 0.1481, 0.6738], ["O", 0.0696, 0.9635, 0.8527], ["Sr", 0.6658, 0.4653, 0.8307], ["Al", 0.5082, 0.3279, 0.9498], ["O", 0.5887, 0.9965, 0.5947], ["Sr", 0.3704, 0.2595, 0.8774], ["O", 0.7447, 0.3182, 0.8598], ["Al", 0.5388, 0.8185, 0.8917], ["Sr", 0.4376, 0.9124, 0.7167], ["Sr", 0.1501, 0.123, 0.9346], ["Al", 0.004, 0.347, 0.9532], ["O", 0.6543, 0.7789, 0.9093], ["O", 0.3527, 0.7164, 0.898], ["O", 0.6773, 0.3592, 0.9631], ["Sr", 0.8694, 0.7718, 0.925], ["O", 0.1259, 0.9032, 0.9104], ["Sr", 0.6784, 0.5806, 0.686], ["O", 0.7996, 0.8884, 0.7744], ["Sr", 0.1491, 0.0249, 0.7483], ["Sr", 0.4666, 0.1022, 0.6235], ["Sr", 0.6916, 0.2429, 0.6788], ["Al", 0.882, 0.2977, 0.8463], ["Sr", 0.996, 0.6086, 0.7201], ["O", 0.9578, 0.3825, 0.8165], ["O", 0.2129, 0.6869, 0.6429], ["Sr", 0.3715, 0.9072, 0.9303], ["O", 0.1474, 0.186, 0.7172], ["O", 0.8193, 0.1172, 0.8415], ["Sr", 0.4666, 0.7728, 0.6562], ["O", 0.9512, 0.0523, 0.5916], ["O", 0.5661, 0.8264, 0.8569], ["O", 0.4975, 0.4738, 0.9619], ["O", 0.589, 0.9961, 0.902], ["O", 0.8507, 0.718, 0.5965], ["Al", 0.1962, 0.6718, 0.6086], ["Sr", 0.5616, 0.7635, 0.8038], ["Sr", 0.3774, 0.1983, 0.6939], ["O", 0.8574, 0.5347, 0.919], ["O", 0.4863, 0.4249, 0.7144], ["O", 0.8526, 0.6589, 0.9659], ["Sr", 0.3661, 0.5428, 0.9314]]}, "structure_after_r2scan": {"lattice_angstrom": [[9.567, 5.524, 0.0], [-9.567, 5.524, 0.0], [0.0, 0.0, 50.242]], "sites_fractional": [["Ga", 0.0026, 0.5052, 0.5611], ["Ga", 0.176, 0.8365, 0.56], ["Ga", 0.996, 0.0135, 0.5563], ["Ga", 0.1667, 0.3314, 0.5533], ["Ga", 0.3321, 0.664, 0.5595], ["Ga", 0.3353, 0.1651, 0.5612], ["Ga", 0.5023, 0.4911, 0.5592], ["Ga", 0.6635, 0.8273, 0.5472], ["Ga", 0.5192, 0.0006, 0.5624], ["Ga", 0.672, 0.3311, 0.5619], ["Ga", 0.8386, 0.6797, 0.5621], ["Ga", 0.847, 0.1558, 0.5557], ["N", 0.1679, 0.6668, 0.5457], ["N", 0.3468, 0.0019, 0.5479], ["N", 0.1713, 0.1683, 0.5445], ["N", 0.3356, 0.4986, 0.5461], ["N", 0.4968, 0.8291, 0.5449], ["N", 0.5035, 0.3266, 0.5463], ["N", 0.6673, 0.6615, 0.5447], ["N", 0.8286, 0.99, 0.5406], ["N", 0.6811, 0.1679, 0.5465], ["N", 0.8363, 0.5075, 0.5483], ["N", 0.0086, 0.8459, 0.5475], ["N", 0.0021, 0.337, 0.5456], ["Ga", 0.1661, 0.6667, 0.5074], ["Ga", 0.3355, 0.0006, 0.5086], ["Ga", 0.1688, 0.1663, 0.506], ["Ga", 0.3351, 0.5014, 0.5068], ["Ga", 0.4958, 0.8337, 0.506], ["Ga", 0.5005, 0.3311, 0.5078], ["Ga", 0.6673, 0.6621, 0.5059], ["Ga", 0.8345, 0.001, 0.5032], ["Ga", 0.6672, 0.1672, 0.5078], ["Ga", 0.8334, 0.5008, 0.5087], ["Ga", 0.0012, 0.8342, 0.5081], ["Ga", 0.9996, 0.3353, 0.5063], ["N", 0.0, 0.5, 0.494], ["N", 0.1667, 0.8333, 0.494], ["N", 0.0, 0.0, 0.494], ["N", 0.1667, 0.3333, 0.494], ["N", 0.3333, 0.6667, 0.494], ["N", 0.3333, 0.1667, 0.494], ["N", 0.5, 0.5, 0.494], ["N", 0.6667, 0.8333, 0.494], ["N", 0.5, 0.0, 0.494], ["N", 0.6667, 0.3333, 0.494], ["N", 0.8333, 0.6667, 0.494], ["N", 0.8333, 0.1667, 0.494], ["Ga", 0.0, 0.5, 0.4551], ["Ga", 0.1667, 0.8333, 0.4551], ["Ga", 0.0, 0.0, 0.4551], ["Ga", 0.1667, 0.3333, 0.4551], ["Ga", 0.3333, 0.6667, 0.4551], ["Ga", 0.3333, 0.1667, 0.4551], ["Ga", 0.5, 0.5, 0.4551], ["Ga", 0.6667, 0.8333, 0.4551], ["Ga", 0.5, 0.0, 0.4551], ["Ga", 0.6667, 0.3333, 0.4551], ["Ga", 0.8333, 0.6667, 0.4551], ["Ga", 0.8333, 0.1667, 0.4551], ["N", 0.1667, 0.6667, 0.4423], ["N", 0.3333, 1.0, 0.4423], ["N", 0.1667, 0.1667, 0.4423], ["N", 0.3333, 0.5, 0.4423], ["N", 0.5, 0.8333, 0.4423], ["N", 0.5, 0.3333, 0.4423], ["N", 0.6667, 0.6667, 0.4423], ["N", 0.8333, 1.0, 0.4423], ["N", 0.6667, 0.1667, 0.4423], ["N", 0.8333, 0.5, 0.4423], ["N", 0.0, 0.8333, 0.4423], ["N", 1.0, 0.3333, 0.4423], ["Ga", 0.1667, 0.6667, 0.4034], ["Ga", 0.3333, 1.0, 0.4034], ["Ga", 0.1667, 0.1667, 0.4034], ["Ga", 0.3333, 0.5, 0.4034], ["Ga", 0.5, 0.8333, 0.4034], ["Ga", 0.5, 0.3333, 0.4034], ["Ga", 0.6667, 0.6667, 0.4034], ["Ga", 0.8333, 1.0, 0.4034], ["Ga", 0.6667, 0.1667, 0.4034], ["Ga", 0.8333, 0.5, 0.4034], ["Ga", 0.0, 0.8333, 0.4034], ["Ga", 1.0, 0.3333, 0.4034], ["N", 0.0, 0.5, 0.3906], ["N", 0.1667, 0.8333, 0.3906], ["N", 0.0, 0.0, 0.3906], ["N", 0.1667, 0.3333, 0.3906], ["N", 0.3333, 0.6667, 0.3906], ["N", 0.3333, 0.1667, 0.3906], ["N", 0.5, 0.5, 0.3906], ["N", 0.6667, 0.8333, 0.3906], ["N", 0.5, 0.0, 0.3906], ["N", 0.6667, 0.3333, 0.3906], ["N", 0.8333, 0.6667, 0.3906], ["N", 0.8333, 0.1667, 0.3906], ["Ga", 0.0, 0.5, 0.3517], ["Ga", 0.1667, 0.8333, 0.3517], ["Ga", 0.0, 0.0, 0.3517], ["Ga", 0.1667, 0.3333, 0.3517], ["Ga", 0.3333, 0.6667, 0.3517], ["Ga", 0.3333, 0.1667, 0.3517], ["Ga", 0.5, 0.5, 0.3517], ["Ga", 0.6667, 0.8333, 0.3517], ["Ga", 0.5, 0.0, 0.3517], ["Ga", 0.6667, 0.3333, 0.3517], ["Ga", 0.8333, 0.6667, 0.3517], ["Ga", 0.8333, 0.1667, 0.3517], ["N", 0.1667, 0.6667, 0.3389], ["N", 0.3333, 1.0, 0.3389], ["N", 0.1667, 0.1667, 0.3389], ["N", 0.3333, 0.5, 0.3389], ["N", 0.5, 0.8333, 0.3389], ["N", 0.5, 0.3333, 0.3389], ["N", 0.6667, 0.6667, 0.3389], ["N", 0.8333, 1.0, 0.3389], ["N", 0.6667, 0.1667, 0.3389], ["N", 0.8333, 0.5, 0.3389], ["N", 0.0, 0.8333, 0.3389], ["N", 1.0, 0.3333, 0.3389], ["H", 0.3333, 1.0, 0.3186], ["H", 0.1667, 0.1667, 0.3186], ["H", 0.3333, 0.5, 0.3186], ["H", 0.5, 0.8333, 0.3186], ["H", 0.6667, 0.6667, 0.3186], ["H", 0.6667, 0.1667, 0.3186], ["H", 0.8333, 0.5, 0.3186], ["H", 0.0, 0.8333, 0.3186], ["H", 1.0, 0.3333, 0.3186], ["Ga", 0.9957, 0.4992, 0.0022], ["Ga", 0.1645, 0.8333, 0.0067], ["Ga", 0.9874, 0.9949, 0.9968], ["Ga", 0.1649, 0.3355, 0.9987], ["Ga", 0.3301, 0.6688, 0.996], ["Ga", 0.3312, 0.1667, 0.9992], ["Ga", 0.4948, 0.4969, 0.9983], ["Ga", 0.6627, 0.8333, 0.0068], ["Ga", 0.5048, 0.0015, 0.9968], ["Ga", 0.6634, 0.3325, 0.0005], ["Ga", 0.8331, 0.6678, 0.0009], ["Ga", 0.8305, 0.1697, 0.001], ["N", 0.1641, 0.6659, 0.013], ["N", 0.3346, 0.0001, 0.0119], ["N", 0.16, 0.1631, 0.0108], ["N", 0.3319, 0.5027, 0.0116], ["N", 0.4949, 0.8318, 0.0128], ["N", 0.4971, 0.333, 0.0131], ["N", 0.6635, 0.6651, 0.0123], ["N", 0.8294, 0.0012, 0.0136], ["N", 0.6636, 0.168, 0.0131], ["N", 0.8291, 0.4993, 0.014], ["N", 0.9982, 0.8362, 0.0132], ["N", 0.0003, 0.335, 0.0139], ["Ga", 0.167, 0.6648, 0.0521], ["Ga", 0.3361, 0.0025, 0.0515], ["Ga", 0.1656, 0.1665, 0.0503], ["Ga", 0.333, 0.5004, 0.0504], ["Ga", 0.497, 0.8331, 0.0516], ["Ga", 0.4999, 0.3336, 0.0514], ["Ga", 0.6654, 0.6642, 0.052], ["Ga", 0.8348, 0.002, 0.0523], ["Ga", 0.6661, 0.167, 0.0514], ["Ga", 0.8323, 0.499, 0.0521], ["Ga", 0.9985, 0.8344, 0.0522], ["Ga", 0.0008, 0.3333, 0.0519], ["N", 0.0, 0.5, 0.0644], ["N", 0.1667, 0.8333, 0.0644], ["N", 0.0, 0.0, 0.0644], ["N", 0.1667, 0.3333, 0.0644], ["N", 0.3333, 0.6667, 0.0644], ["N", 0.3333, 0.1667, 0.0644], ["N", 0.5, 0.5, 0.0644], ["N", 0.6667, 0.8333, 0.0644], ["N", 0.5, 0.0, 0.0644], ["N", 0.6667, 0.3333, 0.0644], ["N", 0.8333, 0.6667, 0.0644], ["N", 0.8333, 0.1667, 0.0644], ["Ga", 0.0, 0.5, 0.1034], ["Ga", 0.1667, 0.8333, 0.1034], ["Ga", 0.0, 0.0, 0.1034], ["Ga", 0.1667, 0.3333, 0.1034], ["Ga", 0.3333, 0.6667, 0.1034], ["Ga", 0.3333, 0.1667, 0.1034], ["Ga", 0.5, 0.5, 0.1034], ["Ga", 0.6667, 0.8333, 0.1034], ["Ga", 0.5, 0.0, 0.1034], ["Ga", 0.6667, 0.3333, 0.1034], ["Ga", 0.8333, 0.6667, 0.1034], ["Ga", 0.8333, 0.1667, 0.1034], ["N", 0.1667, 0.6667, 0.1161], ["N", 0.3333, 1.0, 0.1161], ["N", 0.1667, 0.1667, 0.1161], ["N", 0.3333, 0.5, 0.1161], ["N", 0.5, 0.8333, 0.1161], ["N", 0.5, 0.3333, 0.1161], ["N", 0.6667, 0.6667, 0.1161], ["N", 0.8333, 1.0, 0.1161], ["N", 0.6667, 0.1667, 0.1161], ["N", 0.8333, 0.5, 0.1161], ["N", 0.0, 0.8333, 0.1161], ["N", 1.0, 0.3333, 0.1161], ["Ga", 0.1667, 0.6667, 0.1551], ["Ga", 0.3333, 1.0, 0.1551], ["Ga", 0.1667, 0.1667, 0.1551], ["Ga", 0.3333, 0.5, 0.1551], ["Ga", 0.5, 0.8333, 0.1551], ["Ga", 0.5, 0.3333, 0.1551], ["Ga", 0.6667, 0.6667, 0.1551], ["Ga", 0.8333, 1.0, 0.1551], ["Ga", 0.6667, 0.1667, 0.1551], ["Ga", 0.8333, 0.5, 0.1551], ["Ga", 0.0, 0.8333, 0.1551], ["Ga", 1.0, 0.3333, 0.1551], ["N", 0.0, 0.5, 0.1678], ["N", 0.1667, 0.8333, 0.1678], ["N", 0.0, 0.0, 0.1678], ["N", 0.1667, 0.3333, 0.1678], ["N", 0.3333, 0.6667, 0.1678], ["N", 0.3333, 0.1667, 0.1678], ["N", 0.5, 0.5, 0.1678], ["N", 0.6667, 0.8333, 0.1678], ["N", 0.5, 0.0, 0.1678], ["N", 0.6667, 0.3333, 0.1678], ["N", 0.8333, 0.6667, 0.1678], ["N", 0.8333, 0.1667, 0.1678], ["Ga", 0.0, 0.5, 0.2068], ["Ga", 0.1667, 0.8333, 0.2068], ["Ga", 0.0, 0.0, 0.2068], ["Ga", 0.1667, 0.3333, 0.2068], ["Ga", 0.3333, 0.6667, 0.2068], ["Ga", 0.3333, 0.1667, 0.2068], ["Ga", 0.5, 0.5, 0.2068], ["Ga", 0.6667, 0.8333, 0.2068], ["Ga", 0.5, 0.0, 0.2068], ["Ga", 0.6667, 0.3333, 0.2068], ["Ga", 0.8333, 0.6667, 0.2068], ["Ga", 0.8333, 0.1667, 0.2068], ["N", 0.1667, 0.6667, 0.2195], ["N", 0.3333, 1.0, 0.2195], ["N", 0.1667, 0.1667, 0.2195], ["N", 0.3333, 0.5, 0.2195], ["N", 0.5, 0.8333, 0.2195], ["N", 0.5, 0.3333, 0.2195], ["N", 0.6667, 0.6667, 0.2195], ["N", 0.8333, 1.0, 0.2195], ["N", 0.6667, 0.1667, 0.2195], ["N", 0.8333, 0.5, 0.2195], ["N", 0.0, 0.8333, 0.2195], ["N", 1.0, 0.3333, 0.2195], ["H", 0.3333, 1.0, 0.2398], ["H", 0.1667, 0.1667, 0.2398], ["H", 0.3333, 0.5, 0.2398], ["H", 0.5, 0.8333, 0.2398], ["H", 0.6667, 0.6667, 0.2398], ["H", 0.6667, 0.1667, 0.2398], ["H", 0.8333, 0.5, 0.2398], ["H", 0.0, 0.8333, 0.2398], ["H", 1.0, 0.3333, 0.2398], ["O", 0.0312, 0.5085, 0.5972], ["O", 0.0807, 0.4852, 0.7089], ["O", 0.6776, 0.3119, 0.5976], ["O", 0.177, 0.8705, 0.7196], ["O", 0.9215, 0.0767, 0.9031], ["Sr", 0.6071, 0.7404, 0.6055], ["O", 0.4841, 0.7267, 0.7018], ["Sr", 0.5385, 0.0952, 0.7735], ["O", 0.3508, 0.1761, 0.9631], ["O", 0.2815, 0.6189, 0.8121], ["O", 0.2004, 0.3754, 0.6611], ["O", 0.1353, 0.0279, 0.6549], ["O", 0.3353, 0.6716, 0.5956], ["Sr", 0.6327, 0.7631, 0.7432], ["O", 0.5768, 0.6428, 0.6454], ["O", 0.4133, 0.9557, 0.8142], ["Sr", 0.8785, 0.099, 0.7942], ["Sr", 0.0266, 0.4593, 0.6631], ["Sr", 0.6089, 0.388, 0.7451], ["O", 0.3516, 0.1576, 0.7725], ["O", 0.7112, 0.4175, 0.7916], ["O", 0.5479, 0.1677, 0.7213], ["O", 0.076, 0.8157, 0.8087], ["Sr", 0.8287, 0.6918, 0.7814], ["O", 0.3801, 0.3278, 0.8323], ["Sr", 0.1672, 0.8462, 0.6713], ["O", 0.982, 0.5368, 0.7665], ["Sr", 0.2819, 0.7657, 0.846], ["Al", 0.0212, 0.2562, 0.8959], ["Sr", 0.7135, 0.5056, 0.6269], ["Al", 0.9831, 0.7942, 0.8381], ["O", 0.3153, 0.0191, 0.8686], ["O", 0.5139, 0.3007, 0.6523], ["O", 0.7662, 0.6309, 0.7316], ["O", 0.5324, 0.0011, 0.9622], ["O", 0.3186, 0.6875, 0.9611], ["Sr", 0.017, 0.3209, 0.7442], ["Al", 0.1405, 0.9172, 0.8783], ["Sr", 0.8196, 0.2097, 0.612], ["O", 0.4224, 0.9772, 0.6678], ["O", 0.476, 0.8543, 0.7622], ["Sr", 0.0628, 0.956, 0.6121], ["O", 0.5162, 0.5029, 0.5944], ["Al", 0.8592, 0.3986, 0.7869], ["Sr", 0.7229, 0.9897, 0.9364], ["O", 0.9631, 0.3399, 0.9192], ["O", 0.8478, 0.1878, 0.9655], ["O", 0.4966, 0.3083, 0.916], ["Sr", 0.1625, 0.3908, 0.8263], ["Sr", 0.3687, 0.375, 0.7836], ["O", 0.0602, 0.7411, 0.8646], ["O", 0.8431, 0.2069, 0.6566], ["Sr", 0.3606, 0.3712, 0.6309], ["Sr", 0.2946, 0.4731, 0.704], ["Sr", 0.6908, 0.2724, 0.9076], ["Sr", 0.8, 0.9229, 0.8639], ["O", 0.0043, 0.3408, 0.8671], ["Sr", 0.5525, 0.0561, 0.8532], ["Sr", 0.2664, 0.0643, 0.8172], ["O", 0.9684, 0.4786, 0.9654], ["O", 0.174, 0.8167, 0.5964], ["Al", 0.8326, 0.5057, 0.9523], ["O", 0.1984, 0.3143, 0.9023], ["O", 0.1454, 0.3434, 0.9624], ["O", 0.5708, 0.6065, 0.7817], ["O", 0.1169, 0.2616, 0.7845], ["O", 0.8021, 0.2368, 0.7701], ["O", 0.2905, 0.1502, 0.5961], ["O", 0.8034, 0.716, 0.8353], ["O", 0.8333, 0.5193, 0.6718], ["Sr", 0.0456, 0.5622, 0.8945], ["O", 0.9364, 0.9585, 0.9623], ["Sr", 0.2144, 0.7371, 0.7805], ["Sr", 0.0242, 0.1503, 0.6746], ["O", 0.0446, 0.9612, 0.8551], ["Sr", 0.645, 0.4633, 0.8328], ["Al", 0.4972, 0.3291, 0.9498], ["O", 0.5826, 0.9984, 0.596], ["Sr", 0.3483, 0.2565, 0.8777], ["O", 0.7221, 0.3097, 0.8602], ["Al", 0.5077, 0.8103, 0.8913], ["Sr", 0.4227, 0.909, 0.7177], ["Sr", 0.1338, 0.121, 0.9355], ["Al", 0.989, 0.3373, 0.9529], ["O", 0.6206, 0.7665, 0.9092], ["O", 0.323, 0.7075, 0.8984], ["O", 0.6665, 0.3583, 0.963], ["Sr", 0.8564, 0.7698, 0.9244], ["O", 0.1154, 0.9106, 0.9127], ["Sr", 0.6509, 0.5833, 0.6878], ["O", 0.861, 0.9179, 0.767], ["Sr", 0.1131, 0.0366, 0.7497], ["Sr", 0.4455, 0.0962, 0.6242], ["Sr", 0.6671, 0.2434, 0.6796], ["Al", 0.8559, 0.2863, 0.8457], ["Sr", 0.975, 0.6229, 0.7213], ["O", 0.9334, 0.3843, 0.8173], ["O", 0.1959, 0.6813, 0.6432], ["Sr", 0.347, 0.8987, 0.9306], ["O", 0.1284, 0.2018, 0.7173], ["O", 0.7902, 0.1065, 0.839], ["Sr", 0.4411, 0.7624, 0.6582], ["O", 0.9511, 0.1119, 0.584], ["O", 0.5328, 0.8212, 0.8567], ["O", 0.4891, 0.4754, 0.9623], ["O", 0.5618, 0.9882, 0.902], ["O", 0.8317, 0.7349, 0.596], ["Al", 0.1824, 0.6677, 0.609], ["Sr", 0.5225, 0.7671, 0.8059], ["Sr", 0.3498, 0.18, 0.6959], ["O", 0.843, 0.5304, 0.9186], ["O", 0.4659, 0.4074, 0.7128], ["O", 0.8489, 0.6572, 0.9656], ["Sr", 0.3565, 0.5414, 0.9301]]}, "definitions": "The barrier for holes is the channel's valence edge less the insulator's, and that for electrons is the insulator's conduction edge less the channel's. By our own rule, the glass's valence edge passes over one filled level for every 20 anions, which in oxides usually puts it 0.2 to 0.7 eV under the highest, and with nitrogen can put it further. Its conduction edge passes over up to as many empty levels that are spread over fewer than ten atoms.", "run_times": ["r²SCAN and HSE06 on the channel's crystal (4 atoms): 11 s on 16 vCPUs (Intel Xeon).", "melt, quench and vibrations of the glass with PET-MAD, 6 runs (105 atoms): 1,555 to 2,218 s each on 4 vCPUs (AMD EPYC).", "r²SCAN relaxation of the glass in the DFT code, 6 runs (105 atoms): 125 to 516 s each on 16 vCPUs (AMD EPYC, Intel Xeon).", "levels of the glass in the DFT code, once with HSE06 and twice with dielectric-dependent PBE0, 6 runs (105 atoms): 268 to 539 s each on 16 vCPUs (AMD EPYC, Intel Xeon).", "melt and quench of the insulator on the channel with PET-MAD, 10 runs (282 atoms): 695 to 1,873 s each on 16 vCPUs (AMD EPYC, Intel Xeon).", "r²SCAN relaxation of the stack in the DFT code, 10 runs (372 atoms): 544 to 1,100 s each on 16 vCPUs (AMD EPYC, Intel Xeon)."]}